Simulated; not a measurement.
{"formula": "C28H46Pb", "space_group": "P-1", "property": "orbital make-up of the electronic states", "method": {"name": "r²SCAN+rVV10, with Löwdin's projections of the states", "program": "our DFT code", "known_error": "In our tests on 61 crystals, our DFT code and VASP agreed within 0.05 eV on a centre and 1 point on a share nine times in ten, but another choice of orbitals often changes a share by 10 to 60% of itself, and typically moves a centre by 0.1 eV, or by 0.3 for an early metal's d and 0.7 for a metal's p."}, "notes": ["Our DFT code projects the states on free atoms' orbitals, made orthogonal by Löwdin's method, and our own script averages over energy, so counts and shares are approximate.", "A shell's centre is the mean energy of the middle 80% of its filled states, over all its element's atoms, and its marks are the means around their 10% and 90% points. Its count includes its share of the bonds, so a formally empty shell has one too.", "Energies are from the valence-band top, and states are counted down to −12 eV, or −17 for Pb 6s, Pb 6p and C 2p. A shell may have gaps between its marks, so its centre is a mean and needn't be a level. Weight in a distant band can pull a mark far out, and the centre too.", "The shares of the highest filled and the lowest empty state are means over any states that are degenerate with them. Those within 0.3 eV can differ, since a flatter band nearby can outweigh that state.", "The rest of the states lies in shells that aren't named, such as most elements' outer s, or in no orbital, as between the atoms.", "These states are calculated without spin–orbit coupling, which would split Pb 6p.", "The remaining notes are on the crystal's structure and ground state.", "In a crystal of molecules, the gap in r²SCAN+rVV10 was typically 35 to 45% narrower than by G₀W₀ in our tests.", "With spin–orbit coupling a gap in r²SCAN+rVV10 is usually too narrow, so it needn't be nearer the real one than the gap without."], "structure": {"cell": {"a": 8.266, "b": 9.324, "c": 9.49, "alpha": 74.48, "beta": 85.64, "gamma": 63.42}, "sites": [["Pb", "1a", 0, 0, 0], ["C", "2i", 0.0198, 0.2439, 0.25], ["C", "2i", 0.0666, 0.5969, 0.6975], ["C", "2i", 0.1152, 0.7633, 0.8421], ["C", "2i", 0.1723, 0.6702, 0.9898], ["C", "2i", 0.1914, 0.2316, 0.17], ["C", "2i", 0.219, 0.8534, 0.7954], ["C", "2i", 0.21, 0.9652, 0.6458], ["C", "2i", 0.2549, 0.1059, 0.6509], ["C", "2i", 0.3029, 0.5782, 0.3053], ["C", "2i", 0.3119, 0.6993, 0.0353], ["C", "2i", 0.3395, 0.813, 0.9146], ["C", "2i", 0.3372, 0.8648, 0.5447], ["C", "2i", 0.4162, 0.6201, 0.1811], ["C", "2i", 0.4919, 0.729, 0.2174], ["H", "2i", 0.0274, 0.4071, 0.3748], ["H", "2i", 0.0589, 0.1383, 0.3473], ["H", "2i", 0.1072, 0.4873, 0.791], ["H", "2i", 0.0711, 0.0214, 0.5986], ["H", "2i", 0.1194, 0.5885, 0.0562], ["H", "2i", 0.1601, 0.3337, 0.0709], ["H", "2i", 0.1877, 0.5874, 0.6381], ["H", "2i", 0.1636, 0.1832, 0.7191], ["H", "2i", 0.1869, 0.6913, 0.3197], ["H", "2i", 0.2508, 0.4965, 0.2847], ["H", "2i", 0.2453, 0.1859, 0.541], ["H", "2i", 0.2602, 0.1156, 0.1369], ["H", "2i", 0.2871, 0.2375, 0.2391], ["H", "2i", 0.3002, 0.7707, 0.5305], ["H", "2i", 0.3351, 0.9453, 0.4367], ["H", "2i", 0.3842, 0.5154, 0.4086], ["H", "2i", 0.3932, 0.0567, 0.695], ["H", "2i", 0.3811, 0.8486, 0.2232], ["H", "2i", 0.4367, 0.8613, 0.9133], ["H", "2i", 0.4169, 0.2469, 0.8646], ["H", "2i", 0.4331, 0.3291, 0.6767], ["H", "2i", 0.4763, 0.801, 0.5912], ["H", "2i", 0.5314, 0.5026, 0.1733]], "relaxed_in": "r²SCAN+rVV10", "starting_structure": "a measured one from the Crystallography Open Database"}, "values": {"filled_shells": {"Pb 6s": {"electrons_per_atom": 2.0, "centre_eV": -6.43, "lower_mark_eV": -8.4, "upper_mark_eV": -2.2}, "Pb 6p": {"electrons_per_atom": 1.3, "centre_eV": -1.79, "lower_mark_eV": -6.2, "upper_mark_eV": -0.9}, "C 2p": {"electrons_per_atom": 3.2, "centre_eV": -5.48, "lower_mark_eV": -10.7, "upper_mark_eV": -2.4}, "H 1s": {"electrons_per_atom": 0.7, "centre_eV": -5.42, "lower_mark_eV": -9.4, "upper_mark_eV": -3.4}}, "shares_within_0.3_eV_of_the_valence_band_top_percent": {"C 2p": 92, "H 1s": 5, "the rest": 3}, "shares_within_0.3_eV_of_the_conduction_band_bottom_percent": {"Pb 6p": 65, "C 2p": 26, "H 1s": 4, "the rest": 6}, "shares_of_the_highest_filled_state_percent": {"C 2p": 93, "H 1s": 4, "the rest": 3}, "shares_of_the_lowest_empty_state_percent": {"Pb 6p": 64, "C 2p": 25, "H 1s": 5, "the rest": 6}}, "ground_state": {"method": "r²SCAN+rVV10", "program": "our DFT code", "energy_above_hull_meV_per_atom": 84, "magnetic_order": "none"}, "notes_on_the_results": {"notes": ["The remaining notes are on the crystal's structure and ground state.", "Its volume ends 5% smaller than in the measured structure from which it began. The calculation leaves out thermal and zero-point expansion."]}, "run_times": {"this_property": ["Our DFT code, r²SCAN+rVV10 single point with density of states (75 atoms, 36 k-points, 336-point k-mesh for the density of states): 4.2 min on 16 vCPUs (Intel Xeon)."]}}